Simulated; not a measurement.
{"molecule": "ZnCl(dmp)", "what": "The cross section and rate for the ionisation of chloro(3-dimethylaminopropyl)zinc by electrons, with its polarisability, in the gas", "formula": "C5H12ClNZn", "ligands": {"dmp": "3-dimethylaminopropyl"}, "about": "Each species is calculated as one molecule in vacuum, in its lowest form found. Molecules are chosen to fill series, and some have never been made.", "series": ["The ions of Zn(dmp)X, in the gas", "The ions of ZnClX, in the gas", "The ions of ZnCl₂₋ₙ(dmp)ₙ, in the gas"], "method": {"structure": "The lowest form found of the neutral, a singlet, from starts that the learned potential OrbMol-v2 proposed. It was relaxed in ωB97X-D3(BJ), in PySCF.", "cross_section": "The binary-encounter-Bethe (BEB) model of Kim and Rudd (Phys. Rev. A 50, 3954), a formula with no fitted constant, on the binding and kinetic energies of Hartree–Fock orbitals from PySCF 2.15.1. Those are in def2-TZVP. The level with the largest share (95%) of the orbital that ωB97X-D3(BJ)'s ion lacks is moved to ωB97M-V's vertical ionisation energy, as is any that lies above that, and the others keep Hartree–Fock's energies, which are often too deep. The rates depend strongly on those levels, so they're rougher than the peak. It's the total over all the ions that a collision gives, but leaves out excitation followed by autoionisation. Orbitals of like energies are listed together. Atoms beyond Ne have that basis uncontracted, and SBKJC core potentials, after Huo and Kim (Chem. Phys. Lett. 319, 576). Ionisation from those cores is left out.", "on_G₀W₀'s_levels": "The same sum, on ωB97X-D3(BJ)'s orbitals in that basis, with their binding energies from PySCF's G₀W₀ (density-fitted, by analytic continuation), and with no level moved. Each estimates a band of the photoelectron spectrum, without spin–orbit coupling, though beyond about 20 eV a real band often breaks up into satellites. Levels that DFT puts deeper than 40 eV only keep DFT's energies, and are marked so. A level's make-up is Löwdin's, in the free atoms' orbitals.", "dipole_and_polarisability": "ωB97M-V without its VV10 term, in PySCF, with all electrons in x2c-TZVPPall and diffuse functions. The polarisability is the electronic part alone, from the dipole in small static fields."}, "checks_against_measurements": ["On 13 measured peak cross sections of main-group molecules (etchants, CO2 and halides of Si, Ga, Ge and Sn), BEB on Hartree–Fock's levels is off by a mean of 1.54 Å² (20.6%), and it misses the limits that were set beforehand (20% in values, 50% in their differences, and 85% of those with the right sign). Its mean signed error is -9.8%, and its largest is 3.71 Å². Its differences between related molecules are 38% off, and 10 of the 11 that are clearly not zero have the right sign. On those 13, BEB on G₀W₀'s levels is off by 22.7%, and misses the limits too. On 7 more (alcohols, oxides of nitrogen and C2H2), which are too few to judge, the two are off by 12.5% and 20.6%, or 16.1% and 19.5% with a rough value for SiMe4.", "The rates, and the cross sections away from the peak, aren't checked.", "On 240 measured photoelectron bands up to 20 eV, of 50 small closed-shell molecules with no metal (matched in order), G₀W₀ is off by a mean of 0.24 eV (1.6%) and at most 1.0 eV, which passes the limit of 3% that was set beforehand. On 58 measured first bands of closed shells, many with heavy atoms, G₀W₀ is off by a mean of 0.15 eV (1.3%) and at most 0.5 eV, which passes the limit of 3% that was set beforehand. Radicals' aren't checked.", "On 16 measured polarisabilities (of hydrides, halides, three metallocenes and OsO4), ωB97M-V is off by a mean of 0.31 Å³ (3.6%), which passes the limit of 6% that was set beforehand, as do its trends. It had no case like this one, so this counts as unchecked."], "vertical_ionisation_energy_eV": {"ωB97M-V": 8.77, "PBE0-D3(BJ)": 8.47, "r²SCAN-D4": 8.25, "B2GP-PLYP-D3(BJ)": 8.73}, "Hartree–Fock_orbitals_[binding_eV,kinetic_eV,electrons]": [[9.5, 39.3, 2, "moved to the ionisation energy"], [11.1, 32.6, 2], [11.2, 25.2, 2], [11.4, 34.3, 2], [12.8, 31.7, 4], [13.3, 33.5, 2], [14.1, 37.4, 2], [14.3, 33.5, 2], [14.7, 30.6, 2], [15.7, 28.8, 4], [16.4, 30.0, 2], [17.4, 34.2, 2], [18.3, 31.9, 2], [18.6, 36.3, 2], [20.6, 176.2, 2], [21.2, 287.6, 8], [21.8, 158.2, 2], [23.2, 43.7, 2], [25.4, 39.3, 2], [26.6, 36.9, 2], [27.7, 19.1, 2], [28.6, 36.8, 2], [34.4, 46.1, 2], [105.7, 151.1, 6], [157.9, 79.1, 2], [306.0, 436.0, 10], [424.5, 601.9, 2]], "BEB_cross_section_Å²": {"10 eV": 0.197, "12 eV": 0.761, "15 eV": 2.65, "20 eV": 6.89, "30 eV": 13.4, "50 eV": 19.1, "70 eV": 20.5, "100 eV": 20.1, "200 eV": 16.4, "500 eV": 9.94, "1000 eV": 6.15}, "its_peak": {"eV": 78, "Å²": 20.5}, "BEB_rate_coefficient_for_Maxwellian_electrons_m³_per_s": {"kT = 2 eV": {"value": 4.7e-16, "with_the_methods'_highest_and_lowest_ionisation_energies": [4.7e-16, 5.7e-16]}, "kT = 3 eV": {"value": 3.8e-15, "with_the_methods'_highest_and_lowest_ionisation_energies": [3.8e-15, 4.2e-15]}, "kT = 5 eV": {"value": 2.5e-14, "with_the_methods'_highest_and_lowest_ionisation_energies": [2.5e-14, 2.6e-14]}, "kT = 10 eV": {"value": 1.3e-13, "with_the_methods'_highest_and_lowest_ionisation_energies": [1.3e-13, 1.4e-13]}}, "on_G₀W₀'s_levels": {"G₀W₀_levels_[binding_eV,kinetic_eV,electrons,make-up]": [[8.9, 49.4, 2, "48% C 2p, 20% N 2p"], [10.3, 35.9, 2, "54% Cl 3p, 20% C 2p"], [10.5, 29.4, 2, "97% Cl 3p"], [10.6, 36.2, 2, "68% Cl 3p"], [12.0, 41.6, 2, "36% Cl 3p, 32% C 2p"], [12.1, 32.7, 2, "53% C 2p, 43% H 1s"], [12.4, 34.8, 2, "54% C 2p"], [13.3, 38.7, 4, "56% C 2p, 26% H 1s"], [13.9, 31.7, 2, "56% C 2p, 38% H 1s"], [14.7, 29.7, 2, "60% C 2p, 36% H 1s"], [14.7, 40.9, 2, "59% C 2p, 29% H 1s"], [15.2, 57.7, 2, "55% C 2p, 26% H 1s"], [16.0, 137.3, 2, "38% Zn 3d, 31% C 2p"], [16.3, 258.1, 8, "84% Zn 3d"], [16.4, 200.5, 2, "63% Zn 3d"], [17.1, 61.1, 4, "45% C 2p"], [19.2, 42.0, 2, "31% H 1s, 28% C 2p"], [20.6, 39.0, 2, "30% H 1s, 30% C 2s"], [22.4, 38.9, 2, "47% C 2s, 26% H 1s"], [23.2, 17.2, 2, "92% Cl 3s"], [23.7, 37.8, 2, "46% C 2s, 30% H 1s"], [24.9, 37.4, 2, "58% C 2s, 21% H 1s"], [29.5, 46.8, 2, "43% N 2s, 27% C 2s"], [90.0, 150.5, 6, "100% Zn 3p", "DFT's"], [137.2, 78.7, 2, "99% Zn 3s", "DFT's"], [280.1, 435.5, 10, "99% C 1s", "DFT's"], [393.4, 601.4, 2, "100% N 1s", "DFT's"]], "BEB_cross_section_Å²": {"10 eV": 0.142, "12 eV": 0.95, "15 eV": 3.28, "20 eV": 7.96, "30 eV": 14.9, "50 eV": 20.9, "70 eV": 22.4, "100 eV": 22.1, "200 eV": 18.1, "500 eV": 11.1, "1000 eV": 6.88}, "its_peak": {"eV": 78, "Å²": 22.5}, "BEB_rate_coefficient_for_Maxwellian_electrons_m³_per_s": {"kT = 2 eV": 5.6e-16, "kT = 3 eV": 4.5e-15, "kT = 5 eV": 2.9e-14, "kT = 10 eV": 1.5e-13}, "agreement": "Its first level, at 8.91 eV, is 2% above ωB97M-V's vertical ionisation energy. Its peak is 9% above that on Hartree–Fock's levels, and its rate at kT = 3 eV is 18% above theirs."}, "in_ωB97M-V": {"dipole_moment_D": 4.84, "mean_polarisability_Å³": 16.0}, "atoms_in_ωB97X-D3(BJ)_Å": "Zn 0.000 0.000 0.000; Cl 0.449 1.767 1.144; C -0.457 -1.827 -0.580; C -0.011 -1.896 -2.051; C -0.308 -0.587 -2.794; N 0.281 0.579 -2.101; C 1.729 0.675 -2.308; C -0.372 1.838 -2.465; H 0.008 -2.627 0.017; H -1.549 -1.976 -0.506; H -0.506 -2.713 -2.606; H 1.069 -2.112 -2.110; H -1.398 -0.431 -2.813; H 0.039 -0.623 -3.845; H 1.974 0.859 -3.371; H 2.127 1.499 -1.698; H 2.221 -0.256 -1.993; H 0.046 2.651 -1.855; H -1.450 1.770 -2.256; H -0.233 2.075 -3.536", "run_times": ["ωB97X-D3(BJ) relaxations of a neutral species, with its vibrations, and its single points in four functionals and with spin–orbit coupling, and its ions at that structure, its Hartree–Fock orbitals and its dipole in small fields, in PySCF (20 atoms): 1,386 s on 8 vCPUs (Intel Xeon).", "ωB97X-D3(BJ) single points of a neutral and its cation, with the neutral's Hartree–Fock orbitals and G0W0 levels, in PySCF (20 atoms): 173 s on 8 vCPUs (Intel Xeon)."]}